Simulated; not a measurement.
{"formula": "KPa2O5F", "space_group": "P4/mmm", "property": "relaxed structure and formation energy", "method": {"name": "r²SCAN", "program": "dft", "known_error": "On compounds of Pa to Cm in our tests, with or without rVV10, it missed over 50 measured formation enthalpies by 0.07 to 0.08 eV per atom and 147 volumes by 2.2% on average. Its competing phases and elements may have used any of our builds. Put on one zero, their energies agreed within 0.13 meV per atom in nine of ten, but about one magnetic run in fifty ended in another state."}, "notes": ["A learned potential took the relaxation's first steps, and DFT finished it. No distortion of lower symmetry was looked for, except any that an order of spins or orbitals brings, so the crystal may be unstable against one.", "The values with spin–orbit coupling rest on a further run, with no atom moved. All the others leave it out. With Pa to Cm we haven't tested the coupling's effect on the formation energy against measurement, and it can differ much between functionals and between programs.", "The hull is built from a list of measured and predicted phases of these elements, in the same method. Most of those were relaxed by a learned potential and then loosely by DFT, which in a few left the potential's cell as it was.", "In our tests the cohesive energies of Th to Cm missed by up to 1 eV per atom.", "A label such as O1 counts that element's sites, in the structure's order.", "The formation energy is relative to bcc K, tetragonal Pa, O₂ molecules and F₂ molecules.", "Our list of phases has no other structure of this formula, so none was compared.", "Few compounds of Pa have been made, so a missing competing phase is likelier than usual.", "Protactinium has no stable isotope, so this crystal is radioactive.", "Where empty 5f levels set the gap, that in r²SCAN can be far narrower than a hybrid functional's, and we haven't tested it against measurement.", "With spin–orbit coupling a gap in r²SCAN is usually too narrow, so it needn't be nearer the real one than the gap without."], "values": {"formation_energy_eV_per_atom": -3.601, "energy_above_hull_meV_per_atom": 67, "cohesive_energy_eV_per_atom": 6.79, "band_gap_eV": 3.45, "gap_is_direct": false, "least_direct_gap_eV": 3.63, "density_g_per_cm3": 6.06, "volume_Å3_per_atom": 18.26, "magnetic_order": "none", "formation_energy_with_spin_orbit_eV_per_atom": -3.622, "band_gap_with_spin_orbit_eV": 2.77, "least_direct_gap_with_spin_orbit_eV": 3.09, "dimensions_of_bonding": 3, "is_polar": false, "nearest_neighbours_Å": {"Pa–O": 2.14, "Pa–F": 2.33, "K–O": 2.97}, "neighbours": {"K": "12 O (8 at 2.97 and 4 at 3.02 Å) [KO₁₂ cuboctahedron]", "Pa": "5 O (4 at 2.14 and 1 at 2.17 Å) and 1 F at 2.33 Å [PaO₅F octahedron]", "O1": "2 Pa at 2.17 Å (180° apart) and 4 K at 3.02 Å", "O2": "2 Pa at 2.14 Å (174° apart) and 2 K at 2.97 Å", "F": "2 Pa at 2.33 Å (180° apart)"}, "shortest_distances_of_other_pairs_Å": {"K–Pa": 3.72}, "lowest_mixture_of_other_formulas": [{"formula": "K2Pa4O11", "space_group": "R-3c", "share_of_atoms": 0.59, "formation_energy_eV_per_atom": -3.594, "structure_is_by_analogy": true}, {"formula": "Pa2O5", "space_group": "R-3m", "share_of_atoms": 0.243, "formation_energy_eV_per_atom": -3.848, "structure_is_from": "our own calculations"}, {"formula": "K3PaF8", "space_group": "I4/mmm", "share_of_atoms": 0.167, "formation_energy_eV_per_atom": -3.665, "structure_is_by_analogy": true}], "energy_above_that_mixture_meV_per_atom": 67}, "structure": {"cell": {"a": 4.277, "c": 8.984}, "sites": [["K", "1a", 0, 0, 0], ["Pa", "2h", 0.5, 0.5, 0.2411], ["O", "1c", 0.5, 0.5, 0], ["O", "4i", 0, 0.5, 0.2294], ["F", "1d", 0.5, 0.5, 0.5]], "relaxed_in": "r²SCAN", "before_relaxation": {"source": "a calculated one from the Alexandria database", "space_group": "P4/mmm", "cell": {"a": 4.301, "c": 9.034}, "sites": [["K", "1a", 0, 0, 0], ["Pa", "2h", 0.5, 0.5, 0.2415], ["O", "1c", 0.5, 0.5, 0], ["O", "4i", 0, 0.5, 0.2311], ["F", "1d", 0.5, 0.5, 0.5]]}}, "notes_on_the_results": {"notes": ["Through its 5 O and 1 F, Pa shares corners with 6 Pa (Pa–O/F–Pa 174 to 180°). That count leaves out K.", "No moments survive from a start with parallel spins.", "The band gap is indirect, from Γ to M. The least direct gap lies at Γ."]}, "run_times": {"relaxation_and_ground_state": ["The learned potential PET-MAD, first guess at the structure, which DFT may not use (9 atoms): 13 s on 4 vCPUs (AMD EPYC).", "r²SCAN single point, 3 runs (9 atoms): from 8 s (75 k-points) to 12 s (216 k-points) on 4 vCPUs (Intel Xeon), summing to 31 s.", "r²SCAN relaxation (9 atoms, 64 k-points, 6 steps): 18 s on 4 vCPUs (Intel Xeon).", "r²SCAN single point with band energies, 3 runs (9 atoms, 64 k-points): from 9 s (bands at 6 k-points) to 12 s (bands at 58 k-points) on 4 vCPUs (Intel Xeon), summing to 31 s.", "r²SCAN+SOC single point with band energies (9 atoms, 75 k-points, bands at 12 k-points): 19 s on 4 vCPUs (Intel Xeon).", "r²SCAN+SOC single point with band energies (9 atoms, 75 k-points, with a search for the band edges over many further k-points): 8 s on 16 vCPUs (Intel Xeon).", "Together these used 9.6 vCPU-minutes."]}}